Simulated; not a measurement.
{"formula": "Y2Ge2Bi", "space_group": "P4/mbm", "property": "relaxed structure and formation energy", "method": {"name": "r²SCAN", "program": "our DFT code", "known_error": "On compounds other than oxides and halides in our tests, it missed measured formation enthalpies by 0.06 eV per atom and volumes by 1.6% on average. Its competing phases and elements may have used any of our builds. Put on one zero, their energies agreed within 0.13 meV per atom in nine of ten, but about one magnetic run in fifty ended in another state."}, "notes": ["A learned potential took the relaxation's first steps, and DFT finished it. No distortion of lower symmetry was looked for, except any that an order of spins or orbitals brings, so the crystal may be unstable against one.", "The values with spin–orbit coupling rest on a further run, with no atom moved. All the others leave it out. In our tests on six compounds, our DFT code and VASP differed by 0.01 eV per atom on average in the coupling's effect on the formation energy.", "The hull is built from a list of measured and predicted phases of these elements, in the same method. Most of those were relaxed by a learned potential and then loosely by DFT, which in a few left the potential's cell as it was.", "In our tests the cohesive energies of 22 transition metals missed by 0.4 eV per atom on average, and a compound carries its elements' errors in proportion.", "Without spin–orbit coupling, which lowers free atoms of Tl, Pb, Bi and Po, the cohesive energy is too high.", "The states at the Fermi level are averaged over about 0.1 eV.", "The formation energy is relative to hcp Y (ferromagnetic in r²SCAN, unlike the real metal; the moments lower that metal by about 40 meV per Y atom), diamond Ge and rhombohedral Bi.", "Our list of phases has no other structure of this formula, so none was compared."], "structure": {"cell": {"a": 7.703, "c": 4.092}, "sites": [["Y", "4g", 0.1801, 0.6801, 0], ["Ge", "4h", 0.3849, 0.8849, 0.5], ["Bi", "2b", 0, 0, 0.5]], "relaxed_in": "r²SCAN", "before_relaxation": {"source": "a calculated one from the Alexandria database", "space_group": "P4/mbm", "cell": {"a": 7.706, "c": 4.143}, "sites": [["Y", "4g", 0.1784, 0.6784, 0], ["Ge", "4h", 0.3829, 0.8829, 0.5], ["Bi", "2b", 0, 0, 0.5]]}}, "values": {"formation_energy_eV_per_atom": -0.731, "energy_above_hull_meV_per_atom": 133, "cohesive_energy_eV_per_atom": 4.39, "band_gap_eV": 0.0, "states_at_fermi_level_per_eV_per_atom": 0.48, "unenhanced_sommerfeld_coefficient_mJ_per_K2_per_mol_of_atoms": 1.13, "density_g_per_cm3": 7.28, "volume_Å3_per_atom": 24.28, "magnetic_order": "none", "formation_energy_with_spin_orbit_eV_per_atom": -0.714, "band_gap_with_spin_orbit_eV": 0.0, "states_at_fermi_level_with_spin_orbit_per_eV_per_atom": 0.47, "dimensions_of_bonding": 3, "is_polar": false, "nearest_neighbours_Å": {"Ge–Ge": 2.51, "Y–Ge": 3.03, "Ge–Bi": 3.09}, "neighbours": {"Y": "6 Ge (2 at 3.03 and 4 at 3.10 Å) and 4 Bi at 3.49 Å", "Ge": "1 Ge at 2.51 Å, 6 Y (2 at 3.03 and 4 at 3.10 Å) and 2 Bi at 3.09 Å", "Bi": "4 Ge at 3.09 Å and 8 Y at 3.49 Å"}, "shortest_distances_of_other_pairs_Å": {"Y–Y": 3.92}, "lowest_mixture_of_other_formulas": [{"formula": "Y3Ge5", "space_group": "Fdd2", "share_of_atoms": 0.533, "formation_energy_eV_per_atom": -0.774, "structure_is_from": "the Materials Project"}, {"formula": "YBi", "space_group": "Fm-3m", "share_of_atoms": 0.4, "formation_energy_eV_per_atom": -1.128, "structure_is_from": "the Materials Project"}, {"formula": "Ge", "share_of_atoms": 0.067}], "energy_above_that_mixture_meV_per_atom": 133}, "notes_on_the_results": {"notes": ["No lower state came from starting with parallel or opposed spins."]}, "run_times": {"relaxation_and_ground_state": ["The learned potential PET-MAD, first guess at the structure, which DFT may not use (10 atoms): 9 s on 4 vCPUs (Intel Xeon).", "Our DFT code, r²SCAN single point, 9 runs (10 atoms): from 8 s (160 k-points, light settings) to 32 s (160 k-points, spin-polarised, light settings) on 4 vCPUs, summing to 2.6 min.", "Our DFT code, r²SCAN single point, 3 runs (20 atoms, 96 k-points, spin-polarised, light settings): 7 to 9 s each on 16 vCPUs (AMD EPYC), summing to 24 s.", "Our DFT code, r²SCAN relaxation (10 atoms, 160 k-points, 5 steps): 8 s on 16 vCPUs (AMD EPYC).", "Our DFT code, r²SCAN single point with band energies (10 atoms, 180 k-points, bands at 109 k-points): 6 s on 16 vCPUs (AMD EPYC).", "Our DFT code, r²SCAN single point with density of states (10 atoms, 108 k-points, 864-point k-mesh for the density of states): 19 s on 4 vCPUs (AMD EPYC).", "Our DFT code, r²SCAN+SOC single point with density of states (10 atoms, 108 k-points, 864-point k-mesh for the density of states): 16 s on 16 vCPUs (AMD EPYC).", "Together these used 27 vCPU-minutes."]}}